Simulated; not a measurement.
{"formula": "C8H20ClCrNO3", "space_group": "C2", "property": "Bader charges", "method": {"name": "r²SCAN+rVV10, with Bader's analysis of the density", "program": "our DFT code", "known_error": "In our tests on over 100 crystals, our DFT code's and VASP's mean charges of an element differed by 0.01 e in the median, and by about 0.3 e at most, in perchlorates, where our DFT code's match a calculation with all the electrons."}, "notes": ["Sites are numbered by element in the order of the structure's list, and are given only where an element's atoms differ by 0.05 e or more.", "A Bader charge is not an oxidation state: in a salt it's usually smaller, and in an alloy it also counts how the atoms share the space.", "Our own script averages the atoms' charges, and gives any maximum of the density on a bond between two like atoms of a non-metal or metalloid to those atoms.", "The remaining notes are on the crystal's structure and ground state.", "In a crystal of molecules, the gap in r²SCAN+rVV10 was typically 35 to 45% narrower than by G₀W₀ in our tests."], "structure": {"cell": {"a": 11.32, "b": 7.731, "c": 13.96, "beta": 112.09}, "sites": [["N", "2a", 0, 0.0021, 0], ["N", "2b", 0, 0.4389, 0.5], ["H", "4c", 0.015, 0.7525, 0.3299], ["H", "4c", 0.0206, 0.0985, 0.4228], ["H", "4c", 0.0225, 0.0514, 0.2131], ["H", "4c", 0.0418, 0.8102, 0.9111], ["H", "4c", 0.058, 0.258, 0.3469], ["H", "4c", 0.0645, 0.4623, 0.6616], ["H", "4c", 0.0805, 0.7754, 0.4655], ["H", "4c", 0.076, 0.1841, 0.9277], ["H", "4c", 0.1115, 0.797, 0.0852], ["H", "4c", 0.1321, 0.8793, 0.2561], ["H", "4c", 0.128, 0.6155, 0.6009], ["H", "4c", 0.1197, 0.2146, 0.0616], ["H", "4c", 0.1448, 0.6216, 0.4029], ["H", "4c", 0.1422, 0.2631, 0.5839], ["H", "4c", 0.1743, 0.0643, 0.2031], ["H", "4c", 0.1794, 0.1329, 0.4354], ["H", "4c", 0.1892, 0.4162, 0.5112], ["H", "4c", 0.2234, 0.9248, 0.9638], ["H", "4c", 0.1991, 0.6188, 0.985], ["H", "4c", 0.2258, 0.4687, 0.9011], ["Cr", "4c", 0.2345, 0.972, 0.7487], ["C", "4c", 0.0415, 0.8856, 0.0941], ["C", "4c", 0.0405, 0.5509, 0.5963], ["C", "4c", 0.0576, 0.6822, 0.4024], ["C", "4c", 0.0952, 0.9786, 0.1968], ["C", "4c", 0.0892, 0.1974, 0.4228], ["C", "4c", 0.1089, 0.1181, 0.002], ["C", "4c", 0.1137, 0.3272, 0.509], ["C", "4c", 0.233, 0.0242, 0.0216], ["O", "4c", 0.1817, 0.8178, 0.7978], ["O", "4c", 0.1871, 0.1558, 0.773], ["O", "4c", 0.1937, 0.9446, 0.6268], ["Cl", "4c", 0.0581, 0.4677, 0.1794]], "relaxed_in": "r²SCAN+rVV10", "starting_structure": "a measured one from the Crystallography Open Database"}, "values": {"mean_charges_e": {"N": -1.0, "H": 0.05, "Cr": 2.08, "C": 0.11, "O": -0.81, "Cl": -0.55}, "charges_of_unlike_sites_e": {"H1": 0.07, "H2": 0.05, "H3": 0.04, "H4": 0.06, "H5": 0.04, "H6": 0.07, "H7": 0.04, "H8": 0.07, "H9": 0.06, "H10": 0.04, "H11": 0.06, "H12": 0.07, "H13": 0.03, "H14": 0.08, "H15": 0.04, "H16": 0.02, "H17": 0.05, "H18": 0.04, "H19": 0.03, "H20": 0.04, "C1": 0.26, "C2": 0.25, "C3": -0.04, "C4": -0.03, "C5": -0.02, "C6": 0.24, "C7": 0.25, "C8": -0.02}, "mean_basin_volumes_Å3": {"N": 7.2, "H": 5.7, "Cr": 7.7, "C": 8.5, "O": 17.7, "Cl": 31.6}}, "ground_state": {"method": "r²SCAN+rVV10", "program": "our DFT code", "energy_above_hull_meV_per_atom": 167, "magnetic_order": "none"}, "notes_on_the_results": {"notes": ["The remaining notes are on the crystal's structure and ground state.", "Its volume ends 10% smaller than in the measured structure from which it began. The calculation leaves out thermal and zero-point expansion."]}, "run_times": {"this_property": ["Our DFT code, r²SCAN+rVV10 single point with Bader charges (68 atoms, 72 k-points): 46 s on 16 vCPUs (AMD EPYC)."]}}